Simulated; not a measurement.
{"formula": "BiHgN", "space_group": "P-1", "property": "surface energy and work function", "of": {"face": "(0 1 1)", "terminations": ["0.5 Hg (out of BiHg), with N at 0.52 Å beneath it as cut", "BiHg0.5 (out of BiHg), with Hg at 1.98 Å beneath it as cut"]}, "method": {"name": "r²SCAN+rVV10 on a slab", "program": "dft", "known_error": "In our r²SCAN tests, work functions were 0.2 eV too low on average and up to 0.7 (37 faces of 16 crystals), and five elements' mean surface energies within 21% of measurement; compounds' are untested."}, "notes": ["The surface stress is rough: in our test on one face of a metal, it went from 0.8 to 1.9 N/m with the mesh and the thickness.", "Layers, chains or molecules can stay where the learned potential left them, with forces under the limit, so the outer atoms' moves are unsure.", "The cut shares one plane's atoms unevenly between the two sides, and a face that ends in a whole plane can have very different values.", "The cut breaks 7.6 Bi–Hg (3.07 to 3.25 Å) and 4.4 Hg–Hg (3.06 to 3.39 Å) bonds per nm², for the two new faces together.", "The slab's two sides differ, so its energy and stress are their means, and any pair of numbers is in the order of the terminations.", "The slab is bare and stoichiometric. A learned potential (PET-OMat) chose its cut and starting positions, from which r²SCAN+rVV10 relaxed it, with its middle held. A reconstruction may have been missed, and no other thickness was tried.", "The values leave out spin–orbit coupling."], "caution": "Some of these results are doubtful; see the notes after them.", "values": {"mean_surface_energy_J_per_m2": 0.21, "work_function_eV": [4.18, 4.1], "mean_tensile_surface_stress_averaged_over_directions_N_per_m": 0.1, "outer_atoms_move_out_from_slab_middle_A": [{"Hg": -0.15}, {"Bi": {"least": -0.07, "greatest": 0.18}, "Hg": 1.11}]}, "structure": {"cell": {"a": 3.345, "b": 9.539, "c": 11.54, "alpha": 80.81, "beta": 92.31, "gamma": 84.49}, "sites": [["Bi", "2i", -0.2078, 0.3354, 0.2781], ["Bi", "2i", 0.3312, 0.3454, 0.7722], ["Hg", "2i", 0.1153, 0.3407, 0.5223], ["Hg", "2i", 0.247, 0.3544, 0.035], ["N", "2i", 0.0224, 0.9971, 0.0477], ["N", "2i", 0.4781, 0.0031, 0.4523]], "relaxed_in": "r²SCAN+rVV10", "starting_structure": "a calculated one from the Alexandria database", "slab": {"atoms": 48, "thickness_A": 15.8, "surface_cell": {"a": 6.69, "b": 13.82, "gamma": 81.8}}}, "ground_state": {"method": "r²SCAN+rVV10", "program": "dft", "energy_above_hull_meV_per_atom": 128, "magnetic_order": "none"}, "notes_on_the_results": {"notes": ["Relaxing moves Hg atoms by up to 2.5 Å, so the values are of a face that has rearranged, and may no longer end as it was cut.", "The final run, on a finer mesh than the relaxation's, leaves forces of up to 0.10 eV/Å, so the moves are rough.", "Another cut of this face gives 0.21 J/m², as the mean of its two sides.", "The remaining notes are on the crystal's structure and ground state.", "The crystal's relaxation moved far from the starting structure.", "Spin–orbit coupling takes the ground state's density of states at the Fermi level from 0.17 to 0.26 per eV per atom."]}, "run_times": {"this_property": ["The learned potential PET-OMat, first guess at the structure, which DFT may not use (12 atoms): 17 s on 4 vCPUs (AMD EPYC).", "The learned potential PET-OMat, screening and relaxations of candidate slabs, 3 runs (at most 112 atoms): from 96 s (1 face) to 12 min (13 faces) on 16 vCPUs, summing to 15 min.", "r²SCAN+rVV10 relaxation in a fixed cell, 6 runs (cell with vacuum): from 3.7 min (24 atoms, 44 k-points, 14 steps) to 10 min (48 atoms, 18 k-points, 20 steps) on 16 vCPUs, summing to 35 min.", "r²SCAN+rVV10 single point, 10 runs: from 55 s (12 atoms, 595 k-points) to 3.2 min (48 atoms, 36 k-points, cell with vacuum) on 16 vCPUs, summing to 15 min.", "Together these used 17 vCPU-hours.", "These runs were for 6 cuts of its faces together."]}}